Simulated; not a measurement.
{"formula": "Y4CO", "space_group": "P2/m", "property": "magnetic ground state among collinear orders", "method": {"name": "r²SCAN+rVV10", "program": "dft", "known_error": "On metals with no moment on V to Ni or in an f shell in our tests, it told rightly whether a magnet has a net moment or is an antiferromagnet in 4 of 7, gave moments to 7 of 18 that have no magnetic order, and made weak magnets' moments several times too large. Its competing phases and elements may have used any of our builds. Put on one zero, their energies agreed within 0.13 meV per atom in nine of ten, but about one magnetic run in fifty ended in another state."}, "notes": ["The moments are spins alone, and a site's is that within a sphere whose radius is about 0.4 of its atom's shortest bond.", "A label such as Y1 counts that element's sites, in the structure's order."], "caution": "Some of these results are doubtful; see the notes after them.", "values": {"magnetic_order": "antiferromagnetic", "kind_of_order_is_decided_in_this_method": true, "net_moment_μB_per_formula_unit": 0.0, "site_moments_μB": {"Y1": [0.09, -0.09], "Y2": [0.06, -0.06]}, "list_of_orders": [{"order": "the ground state's order", "energy_meV_per_magnetic_atom": -8.3}, {"order": "parallel spins", "energy_meV_per_magnetic_atom": 0}, {"order": "no moments", "energy_meV_per_magnetic_atom": 68}]}, "structure": {"cell": {"a": 5.911, "b": 3.563, "c": 6.101, "beta": 90.13}, "sites": [["Y", "2m", 0.2293, 0, 0.6681], ["Y", "2n", 0.2314, 0.5, 0.1675], ["C", "1a", 0, 0, 0], ["O", "1f", 0, 0.5, 0.5]], "relaxed_in": "r²SCAN+rVV10", "starting_structure": "a calculated one from the Alexandria database"}, "ground_state": {"method": "r²SCAN+rVV10", "program": "dft", "energy_above_hull_meV_per_atom": 70}, "notes_on_the_results": {"notes": ["By their coarse meshes of k-points, the list's energies can be several meV off.", "Spins are opposed in all of the Y1–Y1 pairs at 3.40 Å and in all of the Y1–Y2 pairs at 3.41 Å. The spins form alternating (100) layers, 2.7 to 3.2 Å apart. The pairs that O bridges at over 140° are Y–O–Y at 4.90 Å (180°) and 4.92 Å (180°), all opposed. Only some starts reach its moments, and DFT often gives such a metal moments that the real one lacks, so this one's may not be real.", "This is the lowest state found from seven collinear starts. The list's distances and energies, per Y, are from rougher runs with fewer k-points, on the structure relaxed from parallel spins. With the two compared states relaxed and with the full k-points, this state lies 9.3 meV per Y below parallel spins. Most of the moment lies outside the spheres of the atoms that count as magnetic, so these energies aren't couplings between those atoms' spins."]}}